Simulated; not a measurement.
{"material": "amorphous Si₈₈Ca₁₂ oxynitride with 51% N", "nominal_atomic_percent": {"Ca": 4.8, "N": 30.58, "O": 29.38, "Si": 35.23}, "how_its_cells_were_made": "The learned potential PET-MAD-S 1.6 cooled 6 melts of about 98 atoms (starting temperature 3600 to 4000 K) at 79 to 89 K/ps, with its pressure corrected to DFT's, to 45% of their starting temperature, and then to 300 K in a few ps. VASP, in r²SCAN+rVV10 without spin, then relaxed each glass's atoms and volume at 0 K. Springs kept the hot anions from pairing. So fast a quench leaves more disorder than a real glass has, and the composition may really crystallise or unmix.", "cell": "Number 4 of 6. One cell's values scatter about the glass's.", "atoms_in_the_cell": {"Ca": 5, "N": 30, "O": 28, "Si": 34}, "structure": {"method": "A learned potential's quench, last relaxed in r²SCAN+rVV10 by our DFT code.", "cubic_cell_side_angstrom": 10.838, "positions_angstrom": {"Ca": [[0.38, 9.33, 2.1], [4.98, 2.07, 5.25], [4.56, 4.24, 2.58], [2.34, 3.64, 6.76], [2.04, 2.06, 1.2]], "N": [[2.09, 8.38, 3.62], [10.43, 4.78, 5.82], [8.25, 3.12, 6.02], [1.5, 0.62, 3.05], [8.18, 0.28, 5.71], [0.55, 9.96, 10.64], [10.29, 2.23, 4.31], [3.93, 10.57, 3.97], [6.29, 1.69, 7.31], [9.8, 10.35, 3.56], [5.33, 10.22, 1.45], [8.75, 3.37, 0.15], [9.82, 4.11, 8.53], [8.72, 5.84, 1.76], [2.36, 6.18, 10.36], [2.82, 9.32, 6.24], [4.34, 10.35, 8.29], [0.07, 1.83, 9.85], [6.0, 4.56, 7.13], [0.87, 6.47, 2.02], [0.28, 10.76, 5.66], [2.99, 7.85, 8.71], [3.93, 2.4, 8.14], [8.91, 1.33, 8.12], [9.3, 9.3, 8.79], [5.14, 6.04, 9.38], [6.8, 7.74, 0.71], [8.07, 5.8, 10.06], [1.71, 0.28, 8.08], [9.54, 6.7, 7.1]], "O": [[6.19, 3.57, 9.51], [3.77, 2.14, 2.78], [2.76, 1.97, 5.17], [8.68, 0.52, 10.64], [4.19, 8.0, 0.38], [0.52, 8.72, 7.26], [6.4, 9.28, 3.91], [5.84, 10.18, 6.24], [3.53, 5.41, 7.03], [10.23, 1.88, 1.67], [8.16, 3.29, 2.7], [9.51, 8.09, 0.49], [6.95, 10.41, 8.79], [6.39, 4.65, 0.95], [0.18, 7.46, 9.4], [10.53, 4.31, 2.85], [2.65, 0.93, 10.17], [3.37, 5.92, 3.31], [2.28, 4.18, 1.26], [5.95, 3.9, 4.5], [0.1, 2.51, 6.91], [5.03, 7.61, 7.14], [9.95, 6.73, 4.06], [1.14, 5.66, 7.93], [9.1, 8.79, 5.95], [7.82, 5.66, 5.22], [6.26, 0.8, 3.9], [10.82, 5.07, 10.79]], "Si": [[8.23, 7.01, 0.55], [9.56, 1.85, 0.17], [5.57, 8.73, 0.87], [9.75, 2.89, 2.88], [10.18, 5.89, 2.66], [8.49, 10.79, 9.1], [2.9, 1.18, 3.75], [9.97, 3.15, 5.68], [10.19, 2.43, 8.38], [9.77, 8.36, 7.39], [5.43, 10.41, 3.06], [9.53, 10.16, 5.19], [3.86, 8.75, 7.54], [1.62, 6.85, 8.97], [7.95, 4.3, 1.43], [2.99, 9.33, 4.58], [6.81, 10.46, 4.96], [5.51, 3.09, 8.09], [1.11, 0.38, 9.7], [3.3, 0.88, 8.6], [6.42, 5.11, 10.1], [9.35, 6.12, 5.46], [9.4, 4.67, 10.07], [10.35, 8.78, 10.08], [2.17, 6.86, 3.07], [1.42, 5.38, 0.68], [0.17, 0.64, 4.05], [5.84, 0.04, 7.72], [1.31, 10.07, 6.79], [4.91, 5.94, 7.56], [7.92, 1.62, 6.75], [10.45, 5.31, 7.48], [3.82, 6.99, 10.01], [6.96, 4.34, 5.68]]}}, "density": {"method": "The volume that VASP's r²SCAN+rVV10 gave after the learned potential's quench.", "known_error": "It was 4% from the measured density (root mean square) in 45 oxide glasses and dense films.", "g_per_cm3": 2.64}, "thermal_conductivity": {"method": "Calculated by the harmonic theory of Allen and Feldman, in r²SCAN+rVV10 without spin, by our plane-wave PAW DFT code. That relaxed the cell's atoms again at its volume, to 0.003 eV/Å, and found its force constants by perturbation theory, at 500 eV and Γ. They were interpolated to 4×4×4 wavevectors, with the long-ranged forces of the Born charges. A mode's diffusivity sums its couplings to the others by the heat flux, and we gave that sum's delta function a Gaussian's standard deviation of 1.7 meV, which is four spacings of the lower half of the modes. The modes have Bose–Einstein statistics, and the structure is frozen at every temperature. Anharmonicity, the long free paths of sound waves, any electrons' heat and a film's interfaces are left out.", "known_error": "It usually reads low, and it failed its check on films. For about 55 bulk oxide glasses at room temperature, it gave a median 0.8 of the measured value, and 0.65 to 1.1 for eight in ten. About a quarter of those were measured as diffusivities, which we multiplied by our own heat capacities. For 19 oxide and nitride films the median was 0.8 too, but that range was 0.5 to 1.6, and it predicted the changes between one laboratory's films no better than assuming none. In–Zn and In–Ga–Zn oxides read 0.45 to 0.75, and no oxide of Hf or Zr could be checked. Other temperatures are nearly unchecked, and the cold values can be much lower still, as Si₃N₄'s was at 100 K.", "at_300_k_w_per_m_k": 0.926, "along_x_y_and_z_at_300_k_w_per_m_k": [0.975, 0.918, 0.886], "by_temperature_w_per_m_k": {"100 K": 0.388, "150 K": 0.586, "200 K": 0.733, "250 K": 0.843, "300 K": 0.926, "400 K": 1.04, "500 K": 1.11, "600 K": 1.16}}, "dielectric_response": {"method": "Perturbation theory in r²SCAN+rVV10 by our DFT code, on a shifted 2×2×2 mesh, with the ions' part from the harmonic modes at Γ. One soft mode can dominate that part in a cell.", "known_error": "These weren't themselves checked against measurements. In 356 oxide cells both constants were a median 2% above those of a method in VASP, whose static constant erred by about 25% against measured oxides. That one was 1.6 to 1.8 times too high for five of nine films with much La or Zr, and only 0.4 to 0.6 of the four highest measured constants, those of Nb₂O₅, SrTa₂O₆, LaLuO₃ and a bismuth borate.", "electronic_dielectric_constant": 3.07, "static_dielectric_constant": 6.7, "mean_born_charges_e": {"Ca": 2.4, "N": -2.2, "O": -1.84, "Si": 3.1}}, "run_times": ["r²SCAN+rVV10 relaxation, perturbation theory with a field and Allen–Feldman sums in our DFT code (97 atoms): 372 s on 16 vCPUs (AMD EPYC)."]}